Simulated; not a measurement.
{"formula": "CsCO2N6", "space_group": "P2_1/c", "property": "band gap", "method": {"name": "HSE06, without phonons or spin–orbit coupling, but for the values that name the coupling", "program": "dft"}, "notes": ["Coordinates of k are in the reciprocal axes of the conventional cell."], "structure": {"cell": {"a": 5.666, "b": 12.574, "c": 8.842, "beta": 92.12}, "sites": [["Cs", "4e", 0.2102, 0.1472, 0.0693], ["C", "4e", 0.4121, 0.5356, 0.0273], ["O", "4e", 0.3018, 0.607, 0.5653], ["O", "4e", 0.4869, 0.1666, 0.7416], ["N", "4e", 0.1071, 0.6411, 0.0308], ["N", "4e", 0.1776, 0.5706, 0.7892], ["N", "4e", 0.1979, 0.631, 0.1666], ["N", "4e", 0.2396, 0.5821, 0.9403], ["N", "4e", 0.3388, 0.6178, 0.7049], ["N", "4e", 0.3875, 0.5668, 0.169]], "relaxed_in": "r²SCAN", "starting_structure": "a measured one from the Crystallography Open Database"}, "values": {"band_gap_eV": 4.5, "gap_type": "direct", "valence_top_at": "zone-boundary point k = (0.5, 0.5, −0.5)", "conduction_bottom_at": "zone-boundary point k = (0.5, 0.5, −0.5)", "least_direct_gap_eV": 4.5, "band_gap_with_spin_orbit_eV": 4.5}, "ground_state": {"method": "r²SCAN", "program": "dft", "energy_above_hull_meV_per_atom": 679, "band_gap_eV": 3.46, "magnetic_order": "none"}, "notes_on_the_results": {"notes": ["The conduction bands are as low at a point near k = (0.38, 0.03, −0.33), to within 0.01 eV.", "Spin–orbit coupling doesn't change the gap in r²SCAN on this structure, and so is taken not to change HSE06's."], "on_the_method": {"known_error": "In our tests on crystals other than halides to which it gave 4 to 6 eV, HSE06 missed 14 measured band gaps by 0.4 eV on average, nearly always too narrow, and 28 edges of absorption by as much, either way."}}, "run_times": {"this_property": ["HSE06 single point with band energies (40 atoms, 12 k-points, bands at 7 k-points): 37 s on 32 vCPUs (AMD EPYC).", "r²SCAN+SOC single point with band energies (40 atoms, 16 k-points, with a search for the band edges over many further k-points): 32 s on 16 vCPUs (AMD EPYC).", "Together these used 28 vCPU-minutes.", "Of these, the runs added for a study of the band edges with spin–orbit coupling (methods run: r²SCAN+SOC) used 8.5 vCPU-minutes.", "A calculation may also rest on runs that weren't added for it."]}}